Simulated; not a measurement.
{"formula": "Zr3Co2Al5", "space_group": "P4/mbm", "property": "magnetic moments under pressure", "method": {"name": "r²SCAN, from cells of slightly less and more volume with the shape and atoms relaxed, at 0 K", "program": "dft", "known_error": "In our tests of r²SCAN on three strongly magnetic metals, the net moment's fall with pressure was within 12% of the measured one in two of them, but three times too small in YFe₂, and in 29 crystals whose d ln m/d ln V was 1 or more, another meta-GGA found no magnetic order in half, and typically differed by a factor of two in the rest."}, "notes": ["The remaining notes are on the crystal's structure and ground state.", "r²SCAN puts the magnetic metals Cr, Fe and Co too low in energy beside many of their compounds, so one that has been made can seem unstable, most of all where that element is among its competing phases."], "caution": "The crystal's structure or ground state is in some doubt; see the notes after the results.", "values": {"log_moment_slope_with_log_volume": 14.8, "hydrostatic_bulk_modulus_GPa": 136}, "structure": {"cell": {"a": 8.964, "c": 4.02}, "sites": [["Zr", "2a", 0, 0, 0], ["Zr", "4g", 0.1751, 0.6751, 0], ["Co", "4g", 0.3789, 0.8789, 0], ["Al", "2c", 0, 0.5, 0.5], ["Al", "8j", 0.0673, 0.2176, 0.5]], "relaxed_in": "r²SCAN", "starting_structure": "a guess, made by putting other elements into another crystal's structure, and relaxing or resizing it with learned potentials"}, "ground_state": {"method": "r²SCAN", "program": "dft", "energy_above_hull_meV_per_atom": 10, "magnetic_order": "antiferromagnetic", "kind_of_order_is_decided_in_this_method": false}, "notes_on_the_results": {"notes": ["With 2% less and more volume (steps of 0.02 in ln V), and the shape and atoms relaxed, in the same magnetic order, the pressure changes by +2.84 and −2.60 GPa, which is a bulk modulus of 136 GPa. Each 1% of volume changes a by 0.34% and c by 0.31%.", "The integral of the spin density's size, which is 0.08 μB per atom, changes by −29.20% when squeezed and by +29.93% when stretched, so d ln m/d ln V is 14.78.", "The remaining notes are on the crystal's structure and ground state.", "The magnetic order is undecided, since the lowest states are too close to rank with confidence. DFT often gives a metal weak moments that the real one lacks, so this one's may not be real."]}, "run_times": {"this_property": ["r²SCAN relaxation in a fixed cell, 5 runs (20 atoms, 256 k-points, spin-polarised): from 31 s (1 step) to 70 s (4 steps) on 16 vCPUs (AMD EPYC), summing to 4.8 min."]}}